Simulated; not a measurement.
{"formula": "Sc7RhCl12", "space_group": "R-3", "property": "relaxed structure and formation energy", "method": {"name": "r²SCAN", "program": "dft", "known_error": "On oxides and halides in our tests, it missed measured formation enthalpies by 0.07 eV per atom and volumes by 1% on average. Its competing phases and elements may have used any of our builds. Put on one zero, their energies agreed within 0.13 meV per atom in nine of ten, but about one magnetic run in fifty ended in another state."}, "notes": ["A learned potential took the relaxation's first steps, and DFT finished it. No distortion of lower symmetry was looked for, except any that an order of spins or orbitals brings, so the crystal may be unstable against one.", "The hull is built from a list of measured and predicted phases of these elements, in the same method. Most of those were relaxed by a learned potential and then loosely by DFT, which in a few left the potential's cell as it was.", "In our tests the cohesive energies of 22 transition metals missed by 0.4 eV per atom on average, and a compound carries its elements' errors in proportion.", "A label such as Sc1 counts that element's sites, in the structure's order.", "The formation energy is relative to hcp Sc (ferromagnetic in r²SCAN, unlike the real metal; the moments lower that metal by about 40 meV per Sc atom), fcc Rh and Cl₂ molecules.", "Our list of phases has no other structure of this formula, so none was compared.", "Without a U, r²SCAN can turn an insulating oxide or halide with moments into a metal.", "r²SCAN can give a metal moments that are too large, or that the real one lacks, and can choose the wrong order."], "caution": "Some of these results are doubtful; see the notes after them.", "structure": {"cell": {"a": 13.388, "c": 9.138}, "sites": [["Sc", "3a", 0, 0, 0], ["Sc", "18f", 0.0447, 0.1702, 0.3442], ["Rh", "3b", 0, 0, 0.5], ["Cl", "18f", 0.0236, 0.5845, 0.1579], ["Cl", "18f", 0.048, 0.1747, 0.8371]], "relaxed_in": "r²SCAN", "before_relaxation": {"source": "a guess, made by putting other elements into another crystal's structure, and relaxing or resizing it with learned potentials", "space_group": "R-3", "cell": {"a": 13.41, "c": 9.21}, "sites": [["Sc", "3a", 0, 0, 0], ["Sc", "18f", 0.045, 0.1699, 0.3455], ["Rh", "3b", 0, 0, 0.5], ["Cl", "18f", 0.0218, 0.5838, 0.1573], ["Cl", "18f", 0.0479, 0.1724, 0.8409]]}}, "values": {"formation_energy_eV_per_atom": -2.09, "energy_above_hull_meV_per_atom": 15, "cohesive_energy_eV_per_atom": 4.55, "band_gap_eV": 0.0, "states_at_fermi_level_per_eV_per_atom": 0.18, "unenhanced_sommerfeld_coefficient_mJ_per_K2_per_mol_of_atoms": 0.43, "density_g_per_cm3": 2.96, "volume_Å3_per_atom": 23.64, "magnetic_order": "ferrimagnetic", "kind_of_order_is_decided_in_this_method": false, "net_moment_μB_per_formula_unit": 0.0, "dimensions_of_bonding": 3, "is_polar": false, "nearest_neighbours_Å": {"Sc–Rh": 2.49, "Sc–Cl": 2.57}, "neighbours": {"Sc1": "6 Cl at 2.57 Å [ScCl₆ octahedron]", "Sc2": "1 Rh at 2.49 Å and 5 Cl at 2.59 to 2.69 Å", "Rh": "6 Sc at 2.49 Å [octahedron]", "Cl1": "3 Sc (1 at 2.59, 1 at 2.65 and 1 at 2.69 Å)", "Cl2": "3 Sc (1 at 2.57, 1 at 2.63 and 1 at 2.67 Å)"}, "shortest_distances_of_other_pairs_Å": {"Sc–Sc": 3.51}, "lowest_mixture_of_other_formulas": [{"formula": "Sc2Cl3", "space_group": "Pbam", "share_of_atoms": 0.5, "formation_energy_eV_per_atom": -2.037, "structure_is_from": "our own calculations"}, {"formula": "ScCl3", "space_group": "R-3", "share_of_atoms": 0.4, "formation_energy_eV_per_atom": -2.446, "structure_is_from": "the Materials Project"}, {"formula": "ScRh", "space_group": "Pm-3m", "share_of_atoms": 0.1, "formation_energy_eV_per_atom": -1.075, "structure_is_from": "the Materials Project"}], "energy_above_that_mixture_meV_per_atom": 15}, "notes_on_the_results": {"notes": ["The states at the Fermi level are averaged over about 0.1 eV. Its bands overlap so little that this average may be what gives it most of them, so they and the Sommerfeld coefficient are only rough.", "Through its 6 Cl, Sc1 shares edges with 6 Sc. Through its 5 Cl, Sc2 shares edges with 2 Sc, and corners with 6 Sc (Sc–Cl–Sc 84 to 179°). That count leaves out Rh.", "The relaxed crystal is itself among the listed phases, one built by analogy with a form of CoSc₇Cl₁₂.", "The magnetic order is undecided, since the lowest states are too close to rank with confidence.", "A distortion to a lower symmetry strains the crystal by up to 0.7% and shifts atoms by up to 0.06 Å, which is averaged out in the structure that is given.", "Any gap is under 0.05 eV, as the valence and conduction bands touch or nearly do. They are at most 0.04 eV apart."]}, "run_times": {"relaxation_and_ground_state": ["The learned potential PET-MAD, first guess at the structure, which DFT may not use (20 atoms): 11 s on 4 vCPUs (AMD EPYC).", "r²SCAN single point, 3 runs (20 atoms): from 15 s (54 k-points, light settings) to 47 s (3×3×3 k-mesh, spin-polarised, light settings) on 4 vCPUs (Intel Xeon), summing to 1.7 min.", "r²SCAN single point, 13 runs (spin-polarised): from 8 s (20 atoms, 3×3×3 k-mesh, light settings) to 5.8 min (80 atoms, 16 k-points, light settings) on 16 vCPUs, summing to 21 min.", "r²SCAN relaxation, 2 runs (spin-polarised): 21 s (20 atoms, 100 k-points, 6 steps) and 8.6 min (40 atoms, 48 k-points, 9 steps) on 16 vCPUs.", "r²SCAN single point with band energies, 3 runs (20 atoms, 210 k-points, spin-polarised): from 1.8 min (bands at 51 k-points) to 3.5 min (bands at 309 k-points) on 16 vCPUs (Intel Xeon), summing to 8.2 min.", "Together these used 10 vCPU-hours."]}}